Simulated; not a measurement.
{"formula": "Bi3AsS3", "space_group": "P2_1/m", "property": "dielectric response", "method": {"name": "r²SCAN perturbation theory for the field, and r²SCAN+rVV10 finite displacements for the vibrations, at 0 K", "program": "dft", "known_error": "In our tests of r²SCAN on salts of Pb or Bi, without spin–orbit coupling, the electronic permittivity was typically 26% too low where it was over 10 (6 crystals)."}, "notes": ["The indices and the reflectance, at normal incidence, hold well below the gap and above the vibrations, and the polarisability is by Clausius and Mossotti's relation. A single permittivity is a mean over directions, and the single index and the reflectance follow from the mean electronic permittivity. The principal indices are listed lowest first, and the birefringence is their spread.", "Tensors have x along a and y in the plane of a and b, and a Born tensor is that of the atom at its site's listed position, with a row for each direction of the field. An element's sites are numbered in the structure's order.", "The listed frequencies are harmonic, at Γ and transverse, with each degenerate set given once, and a negative one is imaginary. Stability away from Γ wasn't calculated.", "The remaining notes are on the crystal's structure and ground state.", "Without spin–orbit coupling, the gap in r²SCAN+rVV10 of a compound of Pb, Bi or Po can be far wider than the real one, as it is in PbTe and Bi₂Te₃.", "With spin–orbit coupling a gap in r²SCAN+rVV10 is usually too narrow, so it needn't be nearer the real one than the gap without."], "caution": "Some of these results are doubtful; see the notes after them.", "values": {"static_permittivity": null, "electronic_permittivity": 24.1, "ionic_permittivity": null, "refractive_index": 4.91, "principal_refractive_indices": [3.792, 5.107, 5.639], "birefringence": 1.848, "reflectance_below_the_gap": 0.438, "electronic_polarisability_Å3_per_formula_unit": 40.1, "static_permittivity_tensor": null, "electronic_permittivity_tensor": [[26.0, 0, 0.7], [0, 31.8, 0], [0.7, 0, 14.4]], "born_charges_e": [{"site": "Bi1", "mean": 6.64, "tensor": [[7.38, 0, -0.82], [0, 8.38, 0], [-1.07, 0, 4.17]]}, {"site": "Bi2", "mean": 7.52, "tensor": [[7.74, 0, 1.68], [0, 9.99, 0], [1.58, 0, 4.84]]}, {"site": "Bi3", "mean": 4.63, "tensor": [[3.56, 0, 0.12], [0, 5.72, 0], [0.2, 0, 4.62]]}, {"site": "As", "mean": -5.77, "tensor": [[-6.14, 0, 0.03], [0, -7.86, 0], [-0.06, 0, -3.32]]}, {"site": "S1", "mean": -2.99, "tensor": [[-2.13, 0, -0.7], [0, -3.26, 0], [-0.82, 0, -3.58]]}, {"site": "S2", "mean": -6.84, "tensor": [[-8.35, 0, -0.26], [0, -9.95, 0], [-0.19, 0, -2.22]]}, {"site": "S3", "mean": -3.19, "tensor": [[-2.05, 0, -0.05], [0, -3.02, 0], [0.36, 0, -4.51]]}], "infrared_active_frequencies_cm-1": [-48, 33, 45, 52, 72, 76, 88, 107, 121, 133, 141, 170, 188, 195, 208, 228, 260, 269], "permittivity_that_each_adds": null, "other_optical_frequencies_cm-1": [-12, 27, 31, 40, 51, 60, 66, 70, 73, 100, 111, 124, 127, 136, 183, 196, 198, 214, 222, 286, 305], "highest_polar_longitudinal_frequency_cm-1": 301}, "structure": {"cell": {"a": 8.153, "b": 4.124, "c": 11.46, "beta": 100.09}, "sites": [["Bi", "2e", 0.093, 0.25, 0.3542], ["Bi", "2e", 0.6017, 0.25, 0.352], ["Bi", "2e", 0.7271, 0.25, 0.9003], ["As", "2e", 0.663, 0.25, 0.6447], ["S", "2e", 0.0447, 0.25, 0.1235], ["S", "2e", 0.1647, 0.25, 0.628], ["S", "2e", 0.5217, 0.25, 0.1249]], "relaxed_in": "r²SCAN+rVV10", "starting_structure": "a calculated one from the Alexandria database"}, "ground_state": {"method": "r²SCAN+rVV10", "program": "dft", "energy_above_hull_meV_per_atom": 66, "magnetic_order": "none"}, "notes_on_the_results": {"notes": ["Light that passes straight through the layers has indices of 5.099 and 5.639, which differ by 0.540. The least direct gap is only 0.56 eV in r²SCAN, whose gaps are usually too narrow, and spin–orbit coupling is left out, so the electronic permittivity and the figures that follow from it may be far off.", "The static permittivity is too unsure to count as a result. A vibration at Γ is imaginary, at 48i cm⁻¹, so in r²SCAN+rVV10 the crystal would distort, unless zero-point motion or heat holds it. The ions' response holds only at a minimum. Moving the atoms along the vibration at 48i cm⁻¹ would lower the space group to P2_1. From the electrons and the real vibrations alone, the static permittivity would be 100 along b, and from 31.7 to 242 in the plane of a and c, with a mean of 125.", "The lowest optical vibration's kinetic energy is 36% S, 34% Bi and 30% As, and the highest one's 91% S.", "By site, the lowest vibration's kinetic energy is 31% S2, 30% As and 27% Bi2.", "Spin–orbit coupling closes the gap in r²SCAN+rVV10, so these values, which leave it out, may be far off.", "The structure's symmetry forbids piezoelectricity.", "The remaining notes are on the crystal's structure and ground state.", "The crystal's relaxation moved far from the starting structure."]}, "run_times": {"this_property": ["r²SCAN+rVV10 finite-difference Γ-point phonons with their ground state (14 atoms, 100 k-points): 7.2 min on 16 vCPUs (AMD EPYC).", "r²SCAN DFPT permittivity and Born charges with their ground state (14 atoms, 100 k-points, 384-point k-mesh for the density and further k-points of its own for the field's response): 3.4 min on 16 vCPUs (AMD EPYC).", "Together these used 2.8 vCPU-hours."]}}